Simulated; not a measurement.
{"formula": "CdSnF6", "space_group": "R-3", "property": "point defect", "of": {"defect": "Cd vacancy"}, "method": {"name": "HSE06 supercell at one k-point, with the atoms held where r²SCAN left them after a search in PBEsol, and corrected for its size", "program": "VASP 6.6.1, with our DFT code for the band gap and the permittivities, and pydefect 0.10.1 for the correction", "known_error": "This sort of defect wasn't checked systematically, but donors' levels deeper than 0.1 eV were 0.3 eV from measured ones on average, and anion vacancies' 0.5 eV; it binds localised holes less deeply than our study in r²SCAN, by up to 2 eV in the widest gaps."}, "notes": ["Charges from +4 to −2 were calculated, in a supercell of 48 atoms whose images lie 9.5 Å apart. There, at one mean-value k-point, away from Γ, VASP relaxed 40 defect structures with PBEsol, and then, with r²SCAN, the best at each charge that the defect held. A relaxation stops, often at its first step in the second functional, once it is predicted to gain under 4 meV more in the first or 8 meV in the second, and that gain is counted. One that runs out of steps may have up to 50 meV left. The size correction (after Kumagai and Oba) uses a static permittivity of 5.4 to 6.0 by axis.", "VASP then ran HSE06 on four of the defect's structures and on the perfect cell, with the atoms held. Those are the states that were stable in r²SCAN or might become so, and the hybrid hasn't tested any other charge. The valence-band top is the perfect cell's highest level, moved by r²SCAN's step from its k-point to the true top, and the gap of 6.3 eV is HSE06's by our DFT code. These values leave out spin–orbit coupling, which hardly changes the ground state's gap.", "The remaining notes are on the crystal's structure and ground state.", "The gap of a halide in r²SCAN is typically 25 to 35% too narrow, by our tests."], "caution": "Some of these results are doubtful; see the notes after them.", "values": {"host_band_gap_eV": 6.25, "stable_charges": null, "transition_levels": [{"charges": "+1/0", "above_valence_band_eV": null, "below_conduction_band_eV": null}, {"charges": "0/-1", "above_valence_band_eV": 1.68, "below_conduction_band_eV": 4.58}, {"charges": "-1/-2", "above_valence_band_eV": 1.84, "below_conduction_band_eV": 4.41}]}, "structure": {"cell": {"a": 5.287, "c": 14.849}, "sites": [["Cd", "3a", 0, 0, 0], ["Sn", "3b", 0, 0, 0.5], ["F", "18f", 0.0158, 0.3109, 0.5775]], "relaxed_in": "r²SCAN", "starting_structure": "a calculated one from the Materials Project"}, "ground_state": {"method": "r²SCAN", "program": "our DFT code", "energy_above_hull_meV_per_atom": 0, "magnetic_order": "none"}, "notes_on_the_results": {"notes": ["The study in r²SCAN has these doubts. At a charge of +1, but for the move of the valence-band top to HSE06's, holes are bound hardly more deeply than in the perfect crystal, if at all, and may lie on the host. So that charge isn't counted. By this method a hole also traps itself in the perfect crystal, by 1.47 eV, so no more than the rest of its depth binds it to the defect. Whether a charge more positive than −1 is stable isn't known, since that turns on an energy that this method can't give. The hybrid ran only on its structures, so a level beside a charge of +1 isn't settled here either.", "As the Fermi level rises through the gap, the defect's charge seems to go from +1 to 0, then −1, then −2. (+1/0) isn't settled, and came out 0.57 eV above the valence-band top and 5.68 eV below the conduction-band bottom. (0/−1) lies 1.68 eV above the valence-band top and 4.58 eV below the conduction-band bottom. (−1/−2) lies 1.84 eV above the valence-band top and 4.41 eV below the conduction-band bottom.", "Counting from the valence-band top, the study from r²SCAN's energies, in the same gap, has (+1/−1) unsettled at 0.67 eV; (−1/−2) at 3.56 eV. That study's energy at a charge of −1 isn't plain r²SCAN's, whose self-interaction tends to spread a carrier. The trapped hole's energy is taken from its orbital, as calculated in the same structure without that carrier. Not all of that study's levels are settled.", "At a charge of −2, its 6 nearest F (at first 2.23 Å away) move about 0.1 Å outwards. At a charge of −1, with one unpaired electron and 87% of the atoms' spin on one F, its 6 nearest F (at first 2.23 Å away) move by up to 0.1 Å outwards and 0.1 Å inwards. At a charge of 0, with two unpaired electrons and 57% of the atoms' spin on one F, one F atom nearby moves 1.9 Å, into the empty site, and then has 3 F at 1.93 to 2.27 Å. At a charge of +1, with three unpaired electrons and 57% of the atoms' spin on two F, one F atom nearby moves 2.6 Å, into the empty site, and then has 5 F at 1.94 to 2.27 Å.", "At a charge of +1, HSE06 leaves a force of 0.7 eV/Å, net of any in the perfect cell, on an atom, so that state might gain up to some tenths of an eV by relaxing. With self-interaction taken out, the study in r²SCAN traps a hole 3.56 eV from the valence-band top, at a charge of −1. Methods can differ by half an eV or more on such a carrier, even on one structure.", "At a charge of +2, +1 and 0 at least one starting structure didn't settle, or rearranged the whole cell, and is left out. At a charge of 0 or above, the vacancy's holes can bond the anions around it in many ways. So further starting structures brought those anions together, or moved one towards the empty site. The most promising new structures, if any, were also relaxed in r²SCAN, and count where it finds them clearly lower. A still lower one isn't ruled out.", "Each charge's spin was chosen at a k-point that splits degenerate levels, and in PBEsol unless another came close there, so a higher one may be the true one. At a charge of 0 and +1 it has in effect become F on Cd's site beside a vacancy of F. No barrier to that change was calculated, so a plain vacancy may persist, with other levels. Only the nearest neighbours are listed, so longer bonds may be left out.", "The charge −1 is stable by only 0.08 eV, which is within this method's error, so it may not be stable at all. HSE06 often makes so wide a gap too narrow, by a few tenths of an eV or, in the widest, by over 2 eV, so levels may lie further from one edge or both than is given, and one just inside the true gap may be missed."]}, "run_times": {"this_property": ["Our DFT code, r²SCAN single point (8 atoms, 98 k-points): 4 s on 4 vCPUs (AMD EPYC 9R45).", "Our DFT code, HSE06 single point with band energies (8 atoms, 50 k-points, bands at 1 k-point): 19 s on 16 vCPUs (AMD EPYC).", "Our DFT code, r²SCAN single point with band energies (8 atoms, 196 k-points, bands at 4 k-points): 7 s on 4 vCPUs (Intel Xeon).", "Our DFT code, r²SCAN DFPT Γ-point phonons, permittivity and Born charges with their ground state (8 atoms, 98 k-points, further k-points of its own for the field's response): 18 s on 16 vCPUs (AMD EPYC).", "pydefect, finite-size charge corrections, 51 runs: 2 to 3 s each on 4 vCPUs, summing to 1.9 min.", "Its runs, timed or not, include those on the perfect crystal, and the semilocal search for the defect's structures."]}}